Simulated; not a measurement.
{"material": "amorphous SiO₂/largely crystalline HfO₂ with an oxide layer of 75% Y and 25% Rb", "family": "dipole layers between amorphous silica and largely crystalline hafnia", "design": {"dopant": "Y", "codopant": "Rb", "share": 25}, "added_cations_1e14_per_cm2": {"Rb": 1.81, "Y": 5.44}, "method": "Learned potentials made this structure. NEP89 quenched the two films, and PET-MAD relaxed them, and then, with every mass set to 25 u, melted the middle of the stack at 5000 K, held it at 3200 K for 4.5 ps, cooled it to 1400 K in 9 ps and then to 100 K, and relaxed it. r²SCAN at 500 eV (PAW, Γ point, dipole correction) then relaxed it for up to 12 steps, towards 0.12 eV/Å. Atoms tagged 0 stayed where the potentials put them, and those tagged 2 moved as one body. The undoped stacks' and crystalline oxides' values were calculated beforehand in the DFT code, with the same PAW files. A threshold shift is the vacuum step of a blank, which is the same stack with a layer of HfO₂, less this stack's.", "check_against_measurements": "This method missed its check: for six elements, differences between mean shifts were 0.32 V off, where 0.25 was allowed and predicting no change gives 0.44. That supports a large change's direction, and not its size. The other quantities are unchecked. No measured shift was compared for Rb. Measured with Y alone, in other stacks: −0.14 V for 0.1 nm of its oxide, and −0.22 V for 0.7 nm (Zheng et al., IEEE Transactions on Electron Devices, 2022).", "limits": "There is no silicon channel, gate metal or fixed charge, and the layer was put at the interface by hand. The potentials have no explicit long-range electrostatics. PET-MAD's energies favour large dipoles more than r²SCAN's do, so it probably exaggerates differences between layers. The slab's free faces can set its gap. The melt's height is fixed by an assumed volume for each oxide, which the added thickness mostly repeats.", "note": "This is one small glass. Its step scatters from glass to glass by 0.6 to 1.2 V, depending on the layer, so only the mean of many is a prediction. A state's shares are as the DFT code divides it among the atoms, and another division would give other shares.", "zero_of_the_shifts": "The blank only adds HfO₂ to HfO₂, which should shift nothing, yet its vacuum step lies 0.26 ± 0.05 V from that of the stack with no layer, for an unknown cause. So the zero of these shifts is unsure by about that much, and those from the blank were mostly more negative than the measured ones.", "threshold_shift_of_all_cells_V": {"mean": -1.014, "standard_error": 0.09, "cells": 125, "mean_from_the_stack_with_no_layer": -0.749}, "r2SCAN": {"vacuum_step_hafnia_less_silica_eV": 0.225, "slab_gap_eV": 3.976, "highest_filled_state_shares": {"O": 0.95, "Si": 0.0, "Hf": 0.05, "Y": 0.0, "Rb": 0.0}, "lowest_empty_state_shares": {"O": 0.66, "Si": 0.14, "Hf": 0.08, "Y": 0.06, "Rb": 0.05}, "threshold_shift_V": -1.77, "largest_force_left_eV_per_angstrom": 0.113, "dopants": {"Rb": {"effective_coordination_number": 5.69, "oxygen_bond_angstrom": 2.869, "share_of_its_oxygens_on_Si": 0.58, "share_of_its_oxygens_on_Hf": 0.58}, "Y": {"effective_coordination_number": 5.49, "oxygen_bond_angstrom": 2.267, "share_of_its_oxygens_on_Si": 0.35, "share_of_its_oxygens_on_Hf": 0.73}}, "Si_O_Si_bridges": 43, "oxygens_on_one_Si": 10, "O_O_bonds": 0}, "structure_from_the_learned_potentials": {"cell_angstrom": [10.5, 10.5, 29.0], "elements": "O Si Si Si O O O Si O O O O O O O Si O O Si Si O O Si O O Si O O Si O Si O Si O Si O O O Si O O O O O Si Si O O O Si O O O O Si O O Si O O O O O Si O Si O Si Si Si O O O O O Hf O Hf O O Hf Hf Hf Hf Hf O O O Hf O O O O Hf O Hf O O O O O O O O O O O O O Hf O Hf Hf O Hf Hf O O O O Hf Hf O O O Hf O O Hf O Hf Hf Hf O O O Hf O O O O Hf O O Y O Y O O O O O O O O Y Rb Rb Y Y Y O", "tags": "111010100110101011000100100011101000011111101111011010101000010100111010111121111111212121222221221212221222122122211111211122211122221122122121111111111111111111", "positions_angstrom": [[2.997, 7.615, 13.24], [7.484, 9.699, 10.106], [3.475, 9.192, 13.337], [6.634, 8.382, 7.38], [8.857, 2.133, 12.369], [3.826, 2.789, 8.695], [9.003, 10.08, 9.747], [9.465, 2.589, 8.148], [0.504, 2.255, 7.684], [0.307, 7.072, 13.41], [4.455, 9.717, 12.114], [0.215, 10.23, 7.642], [7.583, 8.689, 11.422], [9.564, 5.928, 5.96], [6.574, 0.368, 10.78], [0.152, 10.073, 6.006], [1.958, 5.238, 12.706], [7.718, 4.012, 10.943], [8.408, 1.641, 5.711], [4.251, 2.934, 7.155], [5.741, 6.997, 7.382], [6.118, 0.945, 13.246], [5.97, 5.375, 7.303], [7.142, 5.053, 6.239], [6.599, 6.292, 10.997], [5.689, 0.572, 5.973], [8.088, 7.968, 6.837], [10.138, 7.206, 8.271], [0.012, 9.961, 10.458], [1.1, 5.856, 10.182], [6.436, 4.801, 10.35], [8.391, 1.663, 7.346], [3.908, 3.035, 10.315], [6.766, 9.087, 8.822], [2.854, 0.858, 6.019], [1.548, 0.157, 5.347], [4.211, 0.313, 5.303], [1.038, 0.602, 9.85], [0.061, 7.057, 9.806], [9.315, 5.069, 14.607], [5.013, 4.157, 10.767], [1.903, 6.076, 15.263], [2.435, 3.593, 10.732], [4.683, 4.481, 6.856], [1.832, 6.549, 13.738], [7.921, 7.085, 11.506], [8.236, 6.848, 13.059], [9.344, 2.405, 9.734], [3.076, 2.492, 6.094], [9.056, 3.128, 11.133], [9.177, 6.716, 10.591], [6.43, 4.784, 8.739], [0.668, 8.488, 10.21], [9.149, 4.119, 7.751], [9.44, 6.615, 14.175], [2.651, 0.53, 7.629], [2.116, 10.04, 13.361], [9.586, 7.378, 6.738], [9.504, 0.503, 5.313], [8.792, 3.213, 5.312], [6.974, 1.133, 5.122], [4.354, 1.708, 11.169], [6.045, 9.573, 6.467], [5.322, 0.583, 11.849], [5.433, 1.809, 7.01], [8.686, 4.574, 6.258], [10.321, 0.27, 14.606], [1.437, 0.652, 14.329], [1.381, 4.69, 11.288], [1.196, 0.878, 8.263], [10.4, 3.995, 11.616], [10.424, 8.464, 5.84], [8.132, 2.824, 20.294], [4.334, 7.445, 16.519], [4.918, 2.83, 20.093], [8.228, 6.885, 18.581], [10.06, 1.484, 22.062], [3.031, 3.976, 19.69], [4.841, 8.099, 20.132], [9.74, 2.873, 18.266], [3.144, 9.169, 16.442], [8.274, 1.554, 18.737], [10.162, 9.428, 19.72], [6.537, 9.553, 19.774], [6.56, 5.263, 23.451], [3.16, 2.743, 18.089], [4.811, 9.215, 23.815], [4.806, 0.144, 19.957], [4.811, 7.847, 22.345], [5.098, 1.693, 16.297], [3.056, 4.012, 21.865], [6.56, 6.731, 22.056], [10.063, 4.012, 21.868], [10.059, 5.261, 23.454], [3.058, 1.483, 22.06], [6.57, 1.068, 15.255], [4.807, 3.966, 23.816], [1.312, 9.212, 23.817], [1.516, 2.075, 13.602], [10.059, 6.731, 22.061], [7.989, 2.392, 15.186], [1.312, 3.965, 23.828], [1.309, 1.154, 23.877], [8.31, 1.158, 23.876], [6.625, 8.219, 18.227], [8.306, 6.41, 23.874], [6.567, 4.01, 21.868], [4.811, 1.156, 23.869], [9.674, 5.651, 17.754], [4.81, 2.597, 22.344], [6.567, 9.26, 21.862], [9.747, 9.422, 16.189], [1.309, 7.846, 22.342], [1.309, 6.408, 23.875], [8.31, 7.848, 22.343], [4.872, 1.526, 18.351], [7.865, 9.987, 15.217], [1.222, 8.191, 20.279], [1.357, 2.916, 20.226], [1.297, 0.093, 19.36], [10.06, 0.008, 23.448], [2.972, 9.439, 19.727], [6.659, 0.419, 18.134], [6.66, 5.718, 17.898], [3.062, 6.732, 22.06], [6.562, 0.012, 23.447], [10.062, 9.261, 21.861], [8.402, 0.07, 20.058], [6.546, 4.26, 19.647], [8.337, 8.085, 20.223], [1.309, 2.599, 22.351], [8.312, 2.601, 22.349], [3.059, 0.008, 23.447], [8.315, 3.966, 23.826], [4.271, 9.438, 14.722], [9.154, 7.577, 15.432], [3.059, 5.261, 23.452], [6.563, 1.483, 22.057], [8.19, 5.439, 19.968], [4.812, 6.408, 23.878], [8.313, 9.215, 23.818], [4.947, 7.006, 18.345], [3.059, 9.26, 21.86], [4.655, 5.304, 19.436], [10.214, 4.405, 19.73], [9.692, 0.324, 17.65], [8.584, 0.09, 13.1], [3.566, 10.45, 17.885], [9.81, 8.252, 18.029], [1.706, 5.255, 18.907], [1.193, 8.706, 16.177], [2.866, 8.002, 18.299], [2.112, 0.642, 15.811], [0.28, 3.115, 16.019], [6.859, 3.002, 18.073], [1.13, 6.701, 17.33], [6.28, 7.468, 14.886], [3.343, 3.576, 15.202], [1.147, 1.757, 17.637], [10.188, 3.072, 14.01], [8.773, 3.988, 16.613], [10.235, 10.111, 11.997]]}, "structure_after_r2SCAN": {"cell_angstrom": [10.5, 10.5, 29.0], "elements": "O Si Si Si O O O Si O O O O O O O Si O O Si Si O O Si O O Si O O Si O Si O Si O Si O O O Si O O O O O Si Si O O O Si O O O O Si O O Si O O O O O Si O Si O Si Si Si O O O O O Hf O Hf O O Hf Hf Hf Hf Hf O O O Hf O O O O Hf O Hf O O O O O O O O O O O O O Hf O Hf Hf O Hf Hf O O O O Hf Hf O O O Hf O O Hf O Hf Hf Hf O O O Hf O O O O Hf O O Y O Y O O O O O O O O Y Rb Rb Y Y Y O", "tags": "111010100110101011000100100011101000011111101111011010101000010100111010111121111111212121222221221212221222122122211111211122211122221122122121111111111111111111", "positions_angstrom": [[2.801, 7.86, 13.189], [7.403, 9.819, 10.085], [3.31, 9.425, 13.295], [6.634, 8.382, 7.38], [8.771, 2.245, 12.337], [3.826, 2.789, 8.695], [8.926, 10.212, 9.741], [9.465, 2.589, 8.148], [0.504, 2.255, 7.684], [0.136, 7.225, 13.275], [4.341, 9.851, 12.072], [0.215, 10.23, 7.642], [7.463, 8.827, 11.404], [9.564, 5.928, 5.96], [6.433, 0.479, 10.683], [0.152, 10.073, 6.006], [1.878, 5.42, 12.695], [7.682, 4.133, 10.943], [8.408, 1.641, 5.711], [4.251, 2.934, 7.155], [5.741, 6.997, 7.382], [6.047, 1.085, 13.175], [5.97, 5.375, 7.303], [7.142, 5.053, 6.239], [6.507, 6.405, 10.916], [5.689, 0.572, 5.973], [8.088, 7.968, 6.837], [10.138, 7.206, 8.271], [-0.072, 10.057, 10.474], [1.034, 5.98, 10.201], [6.391, 4.885, 10.343], [8.391, 1.663, 7.346], [3.842, 3.142, 10.305], [6.766, 9.087, 8.822], [2.854, 0.858, 6.019], [1.548, 0.157, 5.347], [4.211, 0.313, 5.303], [0.995, 0.656, 9.848], [-0.012, 7.157, 9.828], [9.175, 5.33, 14.617], [4.961, 4.252, 10.741], [1.687, 6.353, 15.213], [2.381, 3.744, 10.692], [4.683, 4.481, 6.856], [1.664, 6.767, 13.675], [7.798, 7.223, 11.469], [8.046, 6.979, 13.027], [9.309, 2.469, 9.733], [3.076, 2.492, 6.094], [9.012, 3.232, 11.112], [9.073, 6.866, 10.57], [6.43, 4.784, 8.739], [0.588, 8.598, 10.189], [9.149, 4.119, 7.751], [9.289, 6.849, 14.116], [2.651, 0.53, 7.629], [1.989, 10.334, 13.287], [9.586, 7.378, 6.738], [9.504, 0.503, 5.313], [8.792, 3.213, 5.312], [6.974, 1.133, 5.122], [4.235, 1.832, 11.184], [6.045, 9.573, 6.467], [5.225, 0.701, 11.807], [5.433, 1.809, 7.01], [8.686, 4.574, 6.258], [10.17, 0.548, 14.555], [1.286, 0.931, 14.263], [1.316, 4.812, 11.298], [1.196, 0.878, 8.263], [10.33, 4.124, 11.588], [10.424, 8.464, 5.84], [7.894, 3.184, 20.229], [4.108, 7.743, 16.455], [4.705, 3.183, 20.011], [7.99, 7.226, 18.53], [9.823, 1.856, 22.004], [2.817, 4.324, 19.632], [4.598, 8.462, 20.065], [9.556, 3.21, 18.246], [2.929, 9.499, 16.399], [8.07, 1.904, 18.698], [9.934, 9.771, 19.676], [6.311, 9.908, 19.723], [6.323, 5.634, 23.392], [2.956, 3.093, 18.018], [4.574, 9.586, 23.757], [4.582, 0.505, 19.907], [4.574, 8.218, 22.286], [4.913, 1.98, 16.222], [2.818, 4.384, 21.806], [6.323, 7.102, 21.998], [9.826, 4.384, 21.809], [9.822, 5.633, 23.395], [2.821, 1.855, 22.001], [6.414, 1.377, 15.216], [4.57, 4.337, 23.757], [1.075, 9.583, 23.758], [1.324, 2.357, 13.541], [9.822, 7.103, 22.002], [7.796, 2.723, 15.112], [1.075, 4.336, 23.769], [1.072, 1.526, 23.819], [8.073, 1.53, 23.818], [6.391, 8.577, 18.164], [8.069, 6.781, 23.816], [6.33, 4.382, 21.809], [4.574, 1.528, 23.811], [9.453, 5.995, 17.703], [4.573, 2.968, 22.285], [6.33, 9.632, 21.803], [9.562, 9.739, 16.172], [1.072, 8.218, 22.284], [1.072, 6.78, 23.816], [8.073, 8.22, 22.284], [4.633, 1.854, 18.292], [7.7, 10.298, 15.218], [0.988, 8.54, 20.21], [1.142, 3.267, 20.152], [1.068, 0.439, 19.321], [9.823, 0.38, 23.389], [2.747, 9.779, 19.68], [6.443, 0.784, 18.099], [6.436, 6.069, 17.833], [2.824, 7.104, 22.002], [6.325, 0.383, 23.388], [9.825, 9.632, 21.802], [8.182, 0.426, 20.014], [6.328, 4.601, 19.579], [8.105, 8.446, 20.153], [1.072, 2.971, 22.293], [8.075, 2.972, 22.291], [2.822, 0.379, 23.388], [8.078, 4.338, 23.768], [4.086, 9.708, 14.679], [9.023, 7.911, 15.291], [2.822, 5.632, 23.393], [6.326, 1.854, 21.998], [7.956, 5.796, 19.91], [4.574, 6.78, 23.819], [8.076, 9.586, 23.759], [4.717, 7.352, 18.285], [2.822, 9.631, 21.801], [4.43, 5.649, 19.361], [10.0, 4.762, 19.684], [9.485, 0.663, 17.598], [8.463, 0.238, 13.09], [3.341, 10.79, 17.84], [9.584, 8.586, 17.96], [1.496, 5.595, 18.841], [0.995, 9.019, 16.116], [2.639, 8.353, 18.232], [1.948, 0.938, 15.746], [0.085, 3.37, 16.003], [6.72, 3.381, 17.98], [0.917, 7.019, 17.272], [6.122, 7.805, 14.884], [3.107, 3.856, 15.193], [0.946, 2.085, 17.644], [9.974, 3.292, 14.033], [8.57, 4.305, 16.602], [10.118, 10.182, 12.004]]}, "run_times": ["melt and quench of 2 cells with the learned potential PET-MAD, 64 runs (162 atoms): 2,376 to 4,956 s each on 4 vCPUs (AMD EPYC, Intel Xeon).", "r²SCAN relaxation, 126 runs (162 atoms): 130 to 880 s each on 16 vCPUs (AMD EPYC, Intel Xeon).", "HSE06 single point, 4 runs (162 atoms): 788 to 1,684 s each on 16 vCPUs (Intel Xeon)."]}